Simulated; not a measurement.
{"formula": "Ba2Cd(BO3)2", "space_group": "C2/m", "property": "electric field gradients and quadrupole couplings", "method": {"name": "r²SCAN", "program": "dft", "known_error": "In our tests on 74 crystals, 83 quadrupole couplings of various elements lay typically 10% from the measured ones, and within 25% four times in five, though small ones can be far off."}, "notes": ["The gradients are for atoms at rest. Vzz is the tensor's principal value of largest size. A coupling is the size of eQVzz/h, for the isotope's tabulated quadrupole moment Q (Stone, IAEA, INDC(NDS)-0833, 2021). A site's number counts its element's sites in the structure's order.", "The remaining notes are on the crystal's structure and ground state.", "The gap in r²SCAN is typically 20 to 30% too narrow, by our tests."], "structure": {"cell": {"a": 9.696, "b": 5.375, "c": 6.561, "beta": 118.63}, "sites": [["Ba", "4i", 0.2106, 0, 0.687], ["Cd", "2a", 0, 0, 0], ["B", "4i", 0.4396, 0, 0.241], ["O", "4i", 0.2816, 0, 0.1732], ["O", "8j", 0.0213, 0.278, 0.2741]], "relaxed_in": "r²SCAN", "starting_structure": "a calculated one from the Materials Project"}, "values": {"sites": {"Ba": {"Vzz_1e21_V_per_m2": 11.9, "asymmetry": 0.16, "isotope": "137Ba", "quadrupole_coupling_size_MHz": 68.1, "highest_NQR_line_MHz": 34.2}, "Cd": {"Vzz_1e21_V_per_m2": 8.72, "asymmetry": 0.5}, "B": {"Vzz_1e21_V_per_m2": 2.63, "asymmetry": 0.07, "Vzz_axis": "at 89° to its shortest bond (to O)", "isotope": "11B", "quadrupole_coupling_size_MHz": 2.58, "highest_NQR_line_MHz": 1.29}, "O1": {"Vzz_1e21_V_per_m2": -6.96, "asymmetry": 0.79, "isotope": "17O", "quadrupole_coupling_size_MHz": 4.31, "highest_NQR_line_MHz": 1.18}, "O2": {"Vzz_1e21_V_per_m2": -7.02, "asymmetry": 0.59, "isotope": "17O", "quadrupole_coupling_size_MHz": 4.34, "highest_NQR_line_MHz": 1.23}}}, "ground_state": {"method": "r²SCAN", "program": "dft", "energy_above_hull_meV_per_atom": 0, "magnetic_order": "none"}, "notes_on_the_results": {"notes": ["By Löwdin's projections, B's p orbital along the axis of Vzz holds 0.56 electrons, and the two across it 0.65 each on average. These counts move charge from anions to cations, so they compare only between sites with like neighbours, and to about 0.03 electron. In our tests an imbalance of under 0.2 electron followed the gradient poorly."]}, "run_times": {"this_property": ["r²SCAN single point with electric field gradients (11 atoms, 240 k-points): 22 s on 4 vCPUs (AMD EPYC).", "r²SCAN single point (11 atoms, 240 k-points): 15 s on 4 vCPUs (AMD EPYC).", "Together these used 2.5 vCPU-minutes."]}}